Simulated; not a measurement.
{"material": "amorphous SiO₂/largely crystalline HfO₂ with an oxide layer of 75% Al and 25% Sr", "family": "dipole layers between amorphous silica and largely crystalline hafnia", "design": {"dopant": "Al", "codopant": "Sr", "share": 25}, "added_cations_1e14_per_cm2": {"Al": 5.44, "Sr": 1.81}, "method": "Learned potentials made this structure. NEP89 quenched the two films, and PET-MAD relaxed them, and then, with every mass set to 25 u, melted the middle of the stack at 5000 K, held it at 3200 K for 4.5 ps, cooled it to 1400 K in 9 ps and then to 100 K, and relaxed it. r²SCAN at 500 eV (PAW, Γ point, dipole correction) then relaxed it for up to 12 steps, towards 0.12 eV/Å. Atoms tagged 0 stayed where the potentials put them, and those tagged 2 moved as one body. The undoped stacks' and crystalline oxides' values were calculated beforehand in the DFT code, with the same PAW files. A threshold shift is the vacuum step of a blank, which is the same stack with a layer of HfO₂, less this stack's.", "check_against_measurements": "This method missed its check: for six elements, differences between mean shifts were 0.32 V off, where 0.25 was allowed and predicting no change gives 0.44. That supports a large change's direction, and not its size. The other quantities are unchecked. Measured with Al alone, in other stacks: +40 mV for each 10¹⁴/cm² (Suarez-Segovia et al., IEEE Electron Device Letters), and +0.12 V for 0.56 nm of its oxide (Zheng et al., IEEE Transactions on Electron Devices, 2022). Measured with Sr alone, in other stacks: the most negative of five caps of unknown dose (Kirsch et al., Applied Physics Letters, 2008), whose shifts were 0.25 to 0.6 V in size (Sivasubramani et al., VLSI Symposium 2007).", "limits": "There is no silicon channel, gate metal or fixed charge, and the layer was put at the interface by hand. The potentials have no explicit long-range electrostatics. PET-MAD's energies favour large dipoles more than r²SCAN's do, so it probably exaggerates differences between layers. The slab's free faces can set its gap. The melt's height is fixed by an assumed volume for each oxide, which the added thickness mostly repeats.", "note": "This is one small glass. Its step scatters from glass to glass by 0.6 to 1.2 V, depending on the layer, so only the mean of many is a prediction. A state's shares are as the DFT code divides it among the atoms, and another division would give other shares.", "zero_of_the_shifts": "The blank only adds HfO₂ to HfO₂, which should shift nothing, yet its vacuum step lies 0.26 ± 0.05 V from that of the stack with no layer, for an unknown cause. So the zero of these shifts is unsure by about that much, and those from the blank were mostly more negative than the measured ones. This layer's mean shift is negative from the blank and positive from the stack with no layer, so the calculation doesn't show which way it moves a threshold.", "threshold_shift_of_all_cells_V": {"mean": -0.218, "standard_error": 0.081, "cells": 128, "mean_from_the_stack_with_no_layer": 0.046}, "r2SCAN": {"vacuum_step_hafnia_less_silica_eV": -0.422, "slab_gap_eV": 4.05, "highest_filled_state_shares": {"Si": 0.0, "O": 0.94, "Hf": 0.04, "Sr": 0.02, "Al": 0.0}, "lowest_empty_state_shares": {"Si": 0.01, "O": 0.46, "Hf": 0.5, "Sr": 0.0, "Al": 0.02}, "threshold_shift_V": -1.373, "largest_force_left_eV_per_angstrom": 0.061, "dopants": {"Al": {"effective_coordination_number": 4.03, "oxygen_bond_angstrom": 1.793, "share_of_its_oxygens_on_Si": 0.11, "share_of_its_oxygens_on_Hf": 0.74}, "Sr": {"effective_coordination_number": 3.68, "oxygen_bond_angstrom": 2.456, "share_of_its_oxygens_on_Si": 0.25, "share_of_its_oxygens_on_Hf": 0.62}}, "Si_O_Si_bridges": 47, "oxygens_on_one_Si": 2, "O_O_bonds": 0}, "structure_from_the_learned_potentials": {"cell_angstrom": [10.5, 10.5, 28.0], "elements": "Si O O Si O O Si O O O O O O O O O O O Si Si O Si O O O O Si Si O O Si O O Si Si O Si O Si Si O O O O Si Si O O O O O O O Si Si O O O Si Si Si O O Si O O O Si O O O Si O O O O Hf O O O O Hf O O O O Hf O O O O O O Hf O Hf O O Hf O O O O Hf Hf Hf Hf Hf O Hf Hf Hf Hf O Hf Hf Hf O Hf O O O O Hf O Hf O O O O O O O O O O Hf O O Hf O Hf O O O Sr O Sr O O O Al O O O O Al Al Al O Al O Al", "tags": "0010011010001101100100001001101110110010011110000110110111001001011101011112112111121122221212222122122211212111212211221112211122121222112221121111111111111111111", "positions_angstrom": [[9.808, 4.388, 5.804], [6.827, 3.411, 7.598], [9.757, 6.133, 11.559], [0.954, 9.727, 6.251], [6.502, 7.398, 5.255], [4.912, 6.737, 9.672], [2.996, 4.498, 8.971], [2.878, 5.903, 8.16], [8.721, 7.492, 9.574], [0.759, 0.532, 5.266], [5.803, 4.938, 5.807], [9.678, 7.114, 7.259], [5.37, 5.609, 12.033], [4.415, 0.901, 11.337], [9.866, 4.404, 7.419], [3.017, 8.329, 9.051], [9.757, 1.396, 11.855], [4.779, 7.23, 7.092], [6.358, 0.833, 6.239], [8.776, 0.279, 11.052], [8.28, 4.0, 5.41], [10.03, 7.358, 5.696], [0.396, 3.266, 5.311], [7.738, 0.859, 7.138], [6.327, 4.456, 9.922], [0.888, 8.255, 5.57], [6.811, 3.658, 6.001], [10.144, 7.013, 10.227], [2.41, 9.892, 11.092], [4.859, 0.7, 6.956], [0.118, 4.44, 8.826], [3.192, 7.33, 11.52], [5.79, 2.941, 12.016], [3.263, 0.778, 7.39], [5.822, 3.374, 8.832], [3.296, 4.86, 10.548], [3.914, 7.117, 8.436], [10.159, 9.804, 7.273], [5.864, 1.577, 11.109], [6.037, 6.415, 6.451], [4.265, 3.652, 8.417], [1.046, 1.805, 13.884], [5.942, 1.926, 9.526], [1.58, 3.729, 8.816], [4.204, 6.143, 11.018], [0.844, 1.93, 6.116], [7.196, 6.24, 7.609], [6.655, 10.052, 5.258], [10.175, 5.834, 5.129], [1.848, 1.921, 11.317], [0.389, 5.967, 9.257], [2.39, 1.992, 6.679], [0.772, 8.084, 10.573], [2.937, 0.852, 10.652], [7.415, 8.677, 5.653], [8.978, 9.37, 11.707], [9.686, 3.865, 10.053], [3.091, 0.961, 9.026], [9.21, 0.554, 7.785], [8.287, 7.394, 8.028], [0.608, 2.114, 12.386], [6.299, 2.237, 5.395], [8.869, 8.301, 5.008], [2.36, 8.388, 10.555], [10.222, 1.77, 7.316], [7.889, 4.397, 11.988], [7.225, 0.79, 11.464], [6.342, 4.379, 11.539], [7.6, 8.695, 7.295], [9.026, 0.459, 9.417], [2.43, 9.941, 6.919], [9.409, 4.534, 11.506], [3.282, 4.658, 15.751], [7.821, 8.536, 17.285], [6.098, 2.651, 19.296], [6.315, 8.978, 22.98], [2.234, 6.414, 15.764], [2.834, 0.03, 19.238], [2.816, 8.98, 22.982], [0.97, 10.373, 17.45], [9.82, 7.985, 18.73], [9.542, 9.63, 17.257], [9.782, 5.482, 19.204], [4.561, 6.575, 20.978], [10.434, 3.78, 12.605], [1.243, 7.794, 16.89], [4.559, 2.577, 22.554], [9.813, 6.539, 22.939], [1.063, 9.3, 21.169], [2.813, 3.726, 22.992], [4.74, 2.319, 16.975], [6.31, 1.284, 22.925], [10.055, 2.711, 18.699], [2.813, 10.415, 21.449], [1.055, 1.329, 20.969], [6.315, 10.415, 21.452], [4.559, 1.324, 20.969], [2.853, 7.808, 18.876], [9.814, 10.419, 21.455], [9.815, 8.982, 22.987], [1.185, 5.279, 17.278], [4.564, 9.298, 21.163], [8.063, 1.328, 20.973], [4.565, 7.831, 22.559], [1.097, 1.363, 18.796], [8.008, 1.613, 18.911], [1.06, 2.577, 22.559], [2.807, 3.919, 17.746], [6.308, 3.726, 22.982], [0.967, 6.783, 18.799], [7.982, 6.995, 18.666], [9.587, 4.218, 17.474], [8.066, 7.831, 22.56], [5.886, 7.695, 18.289], [6.311, 5.166, 21.458], [2.812, 5.166, 21.465], [4.461, 6.547, 18.935], [9.873, 3.659, 15.586], [1.064, 7.833, 22.564], [9.811, 1.286, 22.93], [1.728, 2.412, 16.807], [9.747, 0.251, 19.337], [6.227, 4.303, 15.295], [9.813, 5.169, 21.466], [8.066, 6.577, 20.977], [2.714, 9.31, 17.373], [6.022, 10.406, 15.271], [6.621, 7.292, 15.122], [8.064, 4.051, 21.172], [8.067, 9.3, 21.167], [2.665, 5.313, 19.335], [2.813, 6.538, 22.935], [6.419, 0.204, 19.356], [2.809, 1.284, 22.92], [1.062, 4.052, 21.177], [6.316, 6.535, 22.93], [5.964, 8.647, 16.38], [8.347, 0.747, 17.178], [4.558, 4.048, 21.167], [8.061, 2.58, 22.559], [9.81, 3.728, 22.991], [4.674, 1.214, 18.868], [8.687, 5.679, 14.248], [1.059, 6.58, 20.981], [4.634, 10.188, 17.387], [8.244, 1.248, 14.891], [7.776, 3.363, 17.697], [8.958, 8.039, 13.672], [3.902, 2.18, 14.691], [4.701, 4.817, 17.823], [6.5, 5.47, 19.368], [4.688, 3.564, 15.516], [0.961, 6.018, 14.355], [2.885, 0.093, 15.646], [3.817, 7.773, 16.233], [9.476, 9.704, 15.301], [4.567, 0.781, 15.8], [10.184, 4.809, 14.324], [2.185, 1.676, 15.219], [2.885, 2.526, 19.127], [6.254, 4.055, 18.293], [8.158, 5.798, 17.036], [7.317, 5.686, 15.358]]}, "structure_after_r2SCAN": {"cell_angstrom": [10.5, 10.5, 28.0], "elements": "Si O O Si O O Si O O O O O O O O O O O Si Si O Si O O O O Si Si O O Si O O Si Si O Si O Si Si O O O O Si Si O O O O O O O Si Si O O O Si Si Si O O Si O O O Si O O O Si O O O O Hf O O O O Hf O O O O Hf O O O O O O Hf O Hf O O Hf O O O O Hf Hf Hf Hf Hf O Hf Hf Hf Hf O Hf Hf Hf O Hf O O O O Hf O Hf O O O O O O O O O O Hf O O Hf O Hf O O O Sr O Sr O O O Al O O O O Al Al Al O Al O Al", "tags": "0010011010001101100100001001101110110010011110000110110111001001011101011112112111121122221212222122122211212111212211221112211122121222112221121111111111111111111", "positions_angstrom": [[9.808, 4.388, 5.804], [6.827, 3.411, 7.598], [9.759, 6.07, 11.519], [0.954, 9.727, 6.251], [6.502, 7.398, 5.255], [4.914, 6.726, 9.663], [2.995, 4.498, 8.97], [2.878, 5.903, 8.16], [8.731, 7.466, 9.567], [0.759, 0.532, 5.266], [5.803, 4.938, 5.807], [9.678, 7.114, 7.259], [5.387, 5.589, 12.023], [4.465, 0.808, 11.294], [9.866, 4.404, 7.419], [3.012, 8.32, 9.055], [9.831, 1.29, 11.813], [4.779, 7.23, 7.092], [6.358, 0.833, 6.239], [8.781, 0.243, 11.022], [8.28, 4.0, 5.41], [10.03, 7.358, 5.696], [0.396, 3.266, 5.311], [7.738, 0.859, 7.138], [6.328, 4.451, 9.915], [0.888, 8.255, 5.57], [6.811, 3.658, 6.001], [10.154, 6.976, 10.214], [2.408, 9.87, 11.082], [4.859, 0.7, 6.956], [0.124, 4.423, 8.819], [3.218, 7.321, 11.523], [5.734, 2.923, 11.972], [3.263, 0.778, 7.39], [5.821, 3.37, 8.832], [3.298, 4.856, 10.543], [3.914, 7.117, 8.436], [10.159, 9.804, 7.273], [5.879, 1.555, 11.089], [6.037, 6.415, 6.451], [4.265, 3.652, 8.417], [1.256, 1.611, 13.7], [5.945, 1.916, 9.507], [1.588, 3.721, 8.792], [4.218, 6.129, 11.016], [0.844, 1.93, 6.116], [7.196, 6.24, 7.609], [6.655, 10.052, 5.258], [10.175, 5.834, 5.129], [1.906, 1.914, 11.162], [0.405, 5.952, 9.232], [2.39, 1.992, 6.679], [0.781, 8.041, 10.59], [2.988, 0.799, 10.617], [7.415, 8.677, 5.653], [8.923, 9.317, 11.642], [9.675, 3.838, 10.015], [3.135, 0.923, 9.005], [9.21, 0.554, 7.785], [8.287, 7.394, 8.028], [0.705, 2.017, 12.269], [6.299, 2.237, 5.395], [8.869, 8.301, 5.008], [2.365, 8.361, 10.565], [10.222, 1.77, 7.316], [7.901, 4.292, 11.949], [7.271, 0.83, 11.446], [6.345, 4.346, 11.53], [7.6, 8.695, 7.295], [9.025, 0.446, 9.398], [2.43, 9.941, 6.919], [9.426, 4.468, 11.494], [3.616, 4.307, 15.45], [8.173, 8.159, 16.938], [6.414, 2.327, 18.982], [6.654, 8.635, 22.669], [2.597, 6.084, 15.497], [3.169, -0.306, 18.921], [3.156, 8.638, 22.67], [1.296, 10.034, 17.162], [10.154, 7.648, 18.428], [9.859, 9.303, 16.988], [10.12, 5.16, 18.908], [4.901, 6.233, 20.666], [10.544, 3.652, 12.464], [1.593, 7.468, 16.596], [4.899, 2.235, 22.242], [10.152, 6.196, 22.627], [1.403, 8.957, 20.857], [3.152, 3.383, 22.68], [5.067, 1.978, 16.645], [6.65, 0.942, 22.613], [10.402, 2.381, 18.408], [3.153, 10.072, 21.137], [1.395, 0.987, 20.657], [6.655, 10.073, 21.14], [4.898, 0.982, 20.657], [3.181, 7.482, 18.602], [10.154, 10.077, 21.143], [10.154, 8.64, 22.675], [1.532, 4.955, 16.98], [4.904, 8.955, 20.851], [8.403, 0.986, 20.661], [4.904, 7.489, 22.247], [1.432, 1.03, 18.497], [8.324, 1.278, 18.618], [1.4, 2.235, 22.247], [3.154, 3.584, 17.448], [6.647, 3.384, 22.67], [1.31, 6.461, 18.508], [8.308, 6.671, 18.39], [9.911, 3.899, 17.234], [8.405, 7.489, 22.248], [6.241, 7.408, 18.063], [6.651, 4.823, 21.146], [3.151, 4.824, 21.153], [4.796, 6.226, 18.622], [10.19, 3.388, 15.341], [1.403, 7.491, 22.252], [10.151, 0.944, 22.618], [2.058, 2.069, 16.533], [10.075, -0.084, 19.02], [6.553, 3.957, 14.954], [10.153, 4.826, 21.154], [8.406, 6.235, 20.665], [3.035, 8.988, 17.098], [6.343, 10.047, 14.963], [6.884, 6.945, 14.858], [8.403, 3.709, 20.86], [8.407, 8.958, 20.855], [3.016, 4.984, 19.017], [3.153, 6.196, 22.623], [6.75, -0.132, 19.037], [3.149, 0.942, 22.608], [1.402, 3.71, 20.865], [6.656, 6.193, 22.618], [6.272, 8.321, 16.133], [8.631, 0.392, 16.902], [4.898, 3.706, 20.855], [8.401, 2.237, 22.247], [10.15, 3.386, 22.679], [5.01, 0.891, 18.56], [9.023, 5.459, 14.056], [1.399, 6.238, 20.669], [4.957, 9.86, 17.073], [8.604, 1.003, 14.664], [8.112, 3.012, 17.405], [8.958, 7.865, 13.529], [4.198, 1.832, 14.379], [5.053, 4.485, 17.508], [6.832, 5.138, 19.061], [5.01, 3.213, 15.194], [1.358, 5.698, 14.071], [3.192, -0.246, 15.34], [4.201, 7.407, 16.031], [9.835, 9.449, 15.035], [4.881, 0.432, 15.481], [10.51, 4.601, 14.16], [2.49, 1.349, 14.944], [3.232, 2.195, 18.828], [6.6, 3.732, 17.99], [8.428, 5.444, 16.779], [7.614, 5.356, 15.115]]}, "run_times": ["melt and quench of 2 cells with the learned potential PET-MAD, 64 runs (163 atoms): 3,071 to 5,896 s each on 4 vCPUs (AMD EPYC, Intel Xeon).", "r²SCAN relaxation, 128 runs (163 atoms): 116 to 960 s each on 16 vCPUs (AMD EPYC, Intel Xeon).", "HSE06 single point, 4 runs (163 atoms): 497 to 855 s each on 16 vCPUs (AMD EPYC, Intel Xeon)."]}